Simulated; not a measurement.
{"formula": "MgTiO3", "space_group": "R-3", "property": "point defect", "of": {"defect": "F on O's site"}, "method": {"name": "r²SCAN supercell at one k-point, searched from several starting structures in PBEsol, corrected for its size, and set against HSE06's band edges", "program": "VASP 6.6.1, with our DFT code for the band edges and the permittivity, and pydefect 0.10.1 for the correction", "known_error": "Twenty donors' levels were 0.15 eV from measured ones on average, but the seven deeper than 0.1 eV were 0.4 off and the worst 1.4; formation energies were 0.5 eV off for Schottky and Frenkel pairs, nearly all in halides, and a like calculation of neutral oxygen vacancies was 0.8 eV off."}, "notes": ["Charges from +1 to −1 were calculated, in a supercell of 80 atoms whose images lie 10.1 Å apart. There, at one mean-value k-point, away from Γ, VASP relaxed eight defect structures with PBEsol, and then, with r²SCAN, the best at each charge that the defect held. A relaxation stops, often at its first step in the second functional, once it is predicted to gain under 4 meV more in the first or 8 meV in the second, and that gain is counted. One that runs out of steps may have up to 50 meV left. The size correction (after Kumagai and Oba) uses a static permittivity of 12 to 21 by axis.", "Only the nearest neighbours are listed, so longer bonds may be left out. In such a compound of Ti, HSE06's gap may be too wide as well as too narrow, and the levels' depths err with it. The edges' error also passes into the formation energies of charged states, and of those with a shallow or localised carrier.", "The remaining notes are on the crystal's structure and ground state.", "In a wide-gap oxide of Ti, V, Nb, Ta, Mo or W, the gap in r²SCAN is typically 0 to 15% below the measured edge of absorption, by our tests."], "structure": {"cell": {"a": 5.054, "c": 13.879}, "sites": [["Mg", "6c", 0, 0, 0.1454], ["Ti", "6c", 0, 0, 0.356], ["O", "18f", 0.0177, 0.3717, 0.92]], "relaxed_in": "r²SCAN", "starting_structure": "a measured one from the Crystallography Open Database"}, "values": {"host_band_gap_eV": 5.31, "stable_charges": [1, 0], "further_charges_may_be_stable": true, "transition_levels": [{"charges": "+1/0", "above_valence_band_eV": 4.02, "below_conduction_band_eV": 1.29, "kind": "electron localised at the defect"}], "formation_energy_with_fermi_level_at_valence_band_top_eV": {"+1": -3.7, "0": 0.33}, "formation_energy_with_fermi_level_in_mid_gap_eV": -1.04, "growth_for_these_energies": {"favours_the_defect": "most", "chemical_potentials_from_elements_at_0_K_eV": {"F": -5.06, "O": -4.6}, "in_equilibrium_with": ["solid MgF₂ from the Materials Project", "solid TiO from the Materials Project"]}, "unpaired_electrons": {"+1": 0, "0": 1}, "capture_of_a_carrier": {"charge_before": 0, "captures": "hole", "zero_phonon_line_eV": 4.02, "relaxation_energy_eV": 0.98, "mean_phonon_energy_meV": 73, "huang_rhys_factor": 13.5, "classical_barrier_to_nonradiative_capture_eV": 2.36, "emission_peak_if_radiative_eV": 3.04, "emission_width_at_300_K_eV": 0.67}}, "ground_state": {"method": "r²SCAN", "program": "our DFT code", "energy_above_hull_meV_per_atom": 0, "magnetic_order": "none"}, "notes_on_the_results": {"notes": ["Aligned by the mean electrostatic potential, HSE06's valence-band top lies 0.72 eV below r²SCAN's, and its conduction-band bottom 0.56 eV above r²SCAN's, whose gap is 4.03 eV with the supercell's settings. Unless it is said below, a deep level stays put while those edges move, so its depth changes by that edge's shift.", "At the level (+1/0) the electron is localised on a single Ti (one with 1 F and 5 O neighbours). Its energy is taken from the orbital that it fills, in the distorted cell with that orbital empty, since r²SCAN would spread it out, and moves with the conduction-band bottom from r²SCAN to HSE06. It isn't known whether the defect can turn negative, since no starting structure put a second electron into the first one's distortion.", "At a charge of +1, it has 2 Mg at 2.04 to 2.23 Å and 2 Ti at 2.11 to 2.29 Å, where O had 2 Ti at 1.86 to 2.10 Å and 2 Mg at 2.05 to 2.15 Å. At a charge of 0 the defect has the localised electron. 74% of its orbital is on one Ti, with 12% on another Ti nearby. The first Ti's 5 bonds to O, of 1.84 to 2.08 Å, lengthen by between 0.02 and 0.10 Å, and its bond to F, of 2.11 Å, lengthens by 0.03 Å.", "At a charge of 0 the defect can capture a hole from the valence-band top, which frees 4.02 eV. The atoms then move, by 1.4 amu^½ Å in mass-weighted distance, and give 0.98 eV to phonons, so the emission peaks at 3.04 eV. Of that relaxation, 0.35 eV is the correction for the cell's size, mostly for the ions' polarisation beyond it. The motion and its forces are only those within the cell. By the forces that set off that motion, the phonons' mean energy is 73 meV, and so the Huang–Rhys factor is 14. That makes the band 0.63 eV wide at half its height in the cold, and 0.67 eV at 300 K. The two states' parabolas cross 2.4 eV up, which is the classical barrier to capture without light. Any error in HSE06's gap passes into these energies. Stiff modes rule the phonons' mean energy, so the Huang–Rhys factor is a lower bound. The hole is taken from its band's edge, though by this method it first traps itself in this crystal, by 0.70 eV, which would lower the zero-phonon line by as much. In our tests in GaN, this method's emission peaks were 0.15 to 0.9 eV too low.", "By this method an electron also traps itself in the perfect crystal, by 0.71 eV, so no more than the rest of its depth binds it to the defect.", "F₂ and O₂ are taken as no richer than at 1000 K and 1 bar, and all else is at 0 K. With the Fermi level less than 3.70 eV above the valence-band top its energy is below zero, so it would form until it had pushed the Fermi level back."]}, "run_times": {"this_property": ["Our DFT code, r²SCAN single point (10 atoms, 98 k-points): 4 s on 4 vCPUs (AMD EPYC).", "Our DFT code, HSE06 single point with band energies (10 atoms, 4×4×4 k-mesh, bands at 4 k-points): 26 s on 16 vCPUs (AMD EPYC).", "Our DFT code, r²SCAN single point with band energies (10 atoms, 6×6×6 k-mesh, bands at 4 k-points): 7 s on 4 vCPUs (AMD EPYC).", "Our DFT code, r²SCAN DFPT Γ-point phonons, permittivity and Born charges with their ground state (10 atoms, 98 k-points, 98-point k-mesh for the density and further k-points of its own for the field's response): 7 s on 16 vCPUs (AMD EPYC).", "pydefect, finite-size charge corrections, 12 runs: 2 to 3 s each on 4 vCPUs (AMD EPYC), summing to 30 s.", "Its runs, timed or not, include those on the perfect crystal, and any on an element, but not those behind its hull of competing phases."]}}